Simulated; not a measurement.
{"formula": "CoSb2O6", "space_group": "P4_2/mnm", "property": "relaxed structure and ground state", "method": {"name": "r²SCAN+rVV10", "program": "dft", "spin_orbit_shift_from": {"band gap": "r²SCAN+rVV10+SOC", "formation energy": "r²SCAN+rVV10+SOC"}, "in_general": "The crystal is relaxed with density functional theory in a plane-wave PAW code, using r²SCAN+rVV10, with spin. That is r²SCAN, a meta-GGA functional, with the nonlocal rVV10 term for dispersion forces. DFT starts from a learned potential's guess (PET-MAD or PET-OMat) where that lies near the starting structure, and from the starting structure too where the guess goes far. A few collinear magnetic orders are tried wherever a moment survives, and the relaxation keeps the starting symmetry unless such an order lowers it. All this is at 0 K, for perfectly ordered crystals, without zero-point energy, spin–orbit coupling or a Hubbard U.", "caveats": ["The edges weren't searched for, so the gap with spin–orbit coupling may be narrower."]}, "structure": {"cell": {"a": 4.646, "c": 9.318}, "sites": [["Co", "2a", 0, 0, 0], ["Sb", "4e", 0, 0, 0.3324], ["O", "4f", 0.3085, 0.3085, 0], ["O", "8j", 0.3021, 0.3021, 0.3278]], "relaxed_in": "r²SCAN+rVV10", "starting_structure": "a measured one from the Crystallography Open Database", "before_relaxation": {"space_group": "P4_2/mnm", "cell": {"a": 4.65, "c": 9.276}, "sites": [["Co", "2a", 0, 0, 0], ["Sb", "4e", 0, 0, 0.3358], ["O", "4f", 0.3082, 0.3082, 0], ["O", "8j", 0.3026, 0.3026, 0.3264]]}}, "values": {"volume_Å3_per_atom": 11.18, "density_g_per_cm3": 6.58, "formation_energy_eV_per_atom": -1.582, "cohesive_energy_eV_per_atom": 4.66, "band_gap_eV": 0.11, "least_direct_gap_eV": 0.11, "formation_energy_with_spin_orbit_eV_per_atom": -1.573, "band_gap_with_spin_orbit_eV": 0.12, "magnetic_order": "antiferromagnetic", "net_spin_moment_μB_per_formula_unit": 0.0, "largest_atomic_spin_moment_μB": 2.56}, "measured": ["Measured at an unlisted temperature: a = 4.650 Å and c = 9.276 Å (Reimers et al., Journal of Solid State Chemistry 83, 20, 1989; COD 1530639). The relaxed volume is 0.3% larger. In the measured cell, the relaxed fractional coordinates put every atom within 0.04 Å of its measured place."], "notes_on_the_results": {"notes": ["Relaxed CoSb₂O₆: space group P4_2/mnm, 18 atoms in the primitive cell, 11.18 Å³ per atom, 6.58 g/cm³", "Neighbours: Co has 6 O (2 at 2.03 and 4 at 2.07 Å) [CoO₆ octahedron, angles 78 to 102°]. Sb has 6 O (2 at 1.98, 2 at 1.99 and 2 at 2.01 Å) [SbO₆ octahedron, angles 78 to 100°]. O1 has 2 Sb at 2.01 Å and 1 Co at 2.03 Å. O2 has 2 Sb at 1.98 and 1.99 Å and 1 Co at 2.07 Å. The shortest Co–Sb distance is 3.10 Å and Sb–Sb 3.12 Å.", "Formation energy: −1.582 eV per atom, from ferromagnetic fcc Co (space group Fm-3m, lower in r²SCAN+rVV10 than its usual form), rhombohedral Sb (space group R-3m) and O₂ molecules.", "Magnetism: antiferromagnetic, with no net moment. Spins are opposed in half of the Co–Co pairs at 4.65 Å and in half at 5.70 Å. The spins form (100) layers 2.3 Å apart, two up and two down. The moments within atomic spheres, whose radii are about 0.4 of each atom's shortest bond and so grow with it, are Co ±2.56, O1 ±0.04, O2 ±0.04 μB.", "This is the lowest state found from six collinear starts. On the structure relaxed from parallel spins, rougher runs with fewer k-points give the states these energies in meV per Co, by the share of Co–Co pairs that are opposed: this order (half at 4.65 Å and half at 5.70 Å), −6.5; parallel, 0; none at 4.65 Å and half at 5.70 Å, +1.7; all at 4.65 Å and half at 5.70 Å, +1.9. With the full k-points, and relaxed only where that promised a gain, this state lies 6.6 meV per Co below parallel spins. Relaxing this order promised next to no gain, so its structure is the one to which the parallel start relaxed. The list leaves out further states, from +3.5 up.", "Band gap (r²SCAN+rVV10): 0.11 eV, direct. That is in the zone of the magnetic cell, which is twice as large as the crystal's primitive cell and folds its bands.", "Band gap in r²SCAN+rVV10, with spin–orbit coupling: 0.12 eV, against 0.11 eV without it. The edges weren't searched for, so the gap with it may be narrower. That change is small, as is the mean one in the direct gaps, so these bands are taken not to be inverted by it.", "Spin moments in μB with the coupling (and without it, on the same k-mesh), given without their signs, and started from the ground state's own along c: Co 2.56 (2.56). Orbital moments aren't counted.", "In r²SCAN+rVV10 the coupling raises the formation energy by 0.009 eV per atom, to −1.573."]}, "run_times": {"this_calculation": ["r²SCAN+rVV10 single point, 4 runs (18 atoms): from 10 s (100 k-points, light settings) to 30 s (75 k-points, spin-polarised) on 4 vCPUs, summing to 70 s.", "r²SCAN+rVV10 single point, 8 runs (spin-polarised): from 16 s (18 atoms, 100 k-points, light settings) to 2.1 min (36 atoms, 216 k-points) on 16 vCPUs (Intel Xeon), summing to 5.4 min.", "r²SCAN+rVV10 relaxation (18 atoms, 192 k-points, spin-polarised, 5 steps): 18 s on 16 vCPUs (Intel Xeon).", "r²SCAN+rVV10 single point with band energies, 2 runs (36 atoms, 216 k-points, spin-polarised): 81 s (bands at 4 k-points) and 3.5 min (bands at 61 k-points) on 16 vCPUs (Intel Xeon).", "r²SCAN+rVV10+SOC single point with band energies (36 atoms, 32 k-points, bands at 11 k-points): 8.5 min on 16 vCPUs (Intel Xeon).", "Together these used 5.2 vCPU-hours."]}}